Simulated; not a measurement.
{"subject": "Diffusion of one P adatom on Ru(10-10)", "series": ["Adatoms on Ru(10-10), in which the adatom changes", "P adatoms on metals' hcp (10-10) faces, in which the substrate's metal changes"], "substrate": "The cell has Ru₆₄ and one adatom, in 10.76 × 8.49 Å at 90°, and is 23.3 Å high. It was cut from the hcp crystal (a = 2.691 Å in PBEsol, and r²SCAN+rVV10's c/a of 1.577), with close-packed rows along x, and its lowest 24 atoms are held. The clean slab was relaxed in each semilocal method, also from one random shake, which found nothing lower by over 0.02 eV. No other reconstruction was tried, whatever the real face does.", "method": {"PBEsol": "Plane-wave PAW in the DFT code, with a cutoff of 420 eV (the middle of a smooth one), 3 × 4 k-points shifted off Γ, Gaussian smearing of 0.15 eV extrapolated to zero, and a dipole correction. Sites and saddles were run without spin, unless a test of each found a lower magnetic state. Each site and saddle is converged to 0.03 eV/Å on DFT's own forces, and each saddle's DFT curvature along its path is negative or nearly zero, unless a doubt says otherwise. Forces had an SCF tolerance of 1e-6 eV an atom, which is looser than the default. Each energy had the default, and the program's search for lower electronic states. In a magnetic slab that search keeps the order of the slab's moments.", "r²SCAN+rVV10": "Converged in the same way at its own lattice constant (+0.2%), with a cutoff of 450 eV. Its points began at PBEsol's, and it had no search of its own for other sites or paths.", "RPBE": "Converged in the same way at its own lattice constant (+1.6%), with a cutoff of 420 eV. Its points began at PBEsol's, and it had no search of its own for other sites or paths.", "search": "The learned potential PET-MAD-S v1.6.0 and then PET-OMAD-S v1.0.0, corrected to this case's 24 PBEsol points, proposed the structures. From 10 unlike places it found 3 sites and traced 3 paths between sites. Exchange with the surface's atoms isn't covered. Every energy here is DFT's, but which sites a saddle joins, and the stability of each point in other directions, rest on that corrected potential.", "left_out": "The energies have no zero-point or thermal part, and no spin–orbit coupling. The cell is neutral, and the surface has no defects but those named."}, "known_errors": ["Against 87 measured barriers on flat faces, mostly of metals, r²SCAN+rVV10's median error is 26% (0.08 eV), more often too high than too low, which misses our mark of 20%. Between cases that share an adatom or a substrate and differ by over 0.1 eV, it has the right order in 169 of 186 pairs, with a mean error of 47% of the mean difference. The measurements have errors too, and those of different laboratories sometimes differ severalfold. On the 67 that all three have, the median errors are 25% in r²SCAN+rVV10, 26% in PBEsol and 19% in RPBE.", "Against 26 measured adsorption energies of metal atoms, nearly all on metals, r²SCAN+rVV10's median error is 26% (0.53 eV; always guessing the measured median gives 15%), and it binds too strongly in 21. That misses our mark of 10%.", "A harder search from other starts, begun on another potential, was made for 24 random cases of this sort. It changed none of 31 barriers by over 0.03 eV, and 2 more had a value in only one of the searches. Rearranged structures are only met by chance, and it met one over 0.1 eV below the usual search's lowest in 1 of those cases. In one its lowest site was 1.6 eV (20%) higher.", "In 15 random cases on flat metals, two more layers with a finer k-mesh and more vacuum changed barriers by a mean of 0.01 eV (2% of their mean size) and at most 0.03 eV, and adsorption energies by a mean of 0.04 eV (1% or less of their mean size) and at most 0.14 eV. In 1 case the larger cell gave no barrier. In one more the two cells' lowest sites were unlike structures, 2.8 eV apart.", "In 11 random cases on flat metals, a wider cell changed barriers by a mean of 0.01 eV (3% of their mean size) and at most 0.07 eV, and adsorption energies by a mean of 0.04 eV (1% of their mean size) and at most 0.11 eV. In one more the two cells' lowest sites were unlike structures, 1.1 eV apart."], "meanings": "An adsorption energy is from the clean slab and the free atom, and is negative where the atom binds. A barrier for hopping is the highest saddle on the lowest route that was found from the adatom's lowest site to a copy of it, less that site's energy. A structure counts as rearranged, and not as a site, if an atom of the slab has left its place, or if the adatom lies over 2 Å below where it would touch the slab from above (by covalent radii).", "doubts": ["Some of these results are doubtful; see the notes after them."], "energies_eV": {"barrier for hopping, in the easiest direction": {"PBEsol": 0.68, "r²SCAN+rVV10": 0.694, "RPBE": 0.628}, "barrier for hopping, in any other direction": {"PBEsol": 1.246, "r²SCAN+rVV10": 1.246, "RPBE": 1.044}, "adsorption energy": {"PBEsol": -6.562, "r²SCAN+rVV10": -6.221, "RPBE": -5.537}}, "agreement_between_methods": ["The barrier for hopping spans 0.066 eV among these 3 methods, or 10% of their mean size.", "The adsorption energy spans 1.025 eV among these 3 methods, or 17% of their mean size.", "They agree on the sign of each energy that more than one of them gives."], "rates_per_second": {"about": "At 25, 100, 250 and 400 °C, for crossing one copy of that saddle from the site that its barrier counts from, by transition-state theory with no tunnelling or recrossing. Every method takes PBEsol's prefactors, which treat the adatom alone, on a held slab, as a quantum harmonic oscillator. The prefactors haven't been checked against measurements, and an error of 0.1 eV in a barrier changes a rate 49-fold at 25 °C and 5.6-fold at 400 °C.", "hopping, in the easiest direction": {"prefactor": "5.2e12, 5.2e12, 5.2e12, 5.2e12 (from vibrations of 5.5, 6.9 and 10.5 THz at the site, and 6.8 and 11.3 THz across the saddle)", "PBEsol": "1.7e1, 3.4e3, 1.5e6, 4.2e7", "r²SCAN+rVV10": "9.8e0, 2.2e3, 1.1e6, 3.3e7", "RPBE": "1.3e2, 1.7e4, 4.6e6, 1.0e8", "fastest_over_slowest": "13, 7.8, 4.3, 3.1"}, "hopping, in any other direction": {"prefactor": "4.8e12, 4.8e12, 4.8e12, 4.8e12 (from vibrations of 5.5, 6.9 and 10.5 THz at the site, and 7.3 and 11.6 THz across the saddle)", "PBEsol": "4.1e-9, 7.1e-5, 4.7e0, 2.2e3", "r²SCAN+rVV10": "4.1e-9, 7.1e-5, 4.7e0, 2.2e3", "RPBE": "1.1e-5, 3.8e-2, 4.2e2, 7.3e4", "fastest_over_slowest": "2.6e3, 5.3e2, 88, 33"}}, "routes_in_PBEsol": {"barrier for hopping, in the easiest direction": "The route runs along the close-packed rows. On the corrected potential the route has 2 moves, of 1.6 and 1.6 Å, and advances by (2.7, 0.0) Å.", "barrier for hopping, in any other direction": "The route runs across the close-packed rows. On the corrected potential the route has 3 moves, of 1.6, 2.6 and 1.6 Å, and advances by (0.0, 4.2) Å."}, "sites_and_saddles_in_PBEsol": {"lowest site": {"place": "a long bridge, in the trough", "nearest_neighbours_A": "2 Ru at 2.35, 2 Ru at 2.41", "height_over_the_clean_slab's_outermost_atom_A": 1.23, "most_displaced_atom_of_the_slab": "Ru, by 0.06 Å", "adatom's_Bader_charge_e": -0.19, "adatom's_Hirshfeld_moment_muB": 0.0, "change_in_the_work_function_eV": 0.09, "atoms_around_the_adatom_A": "P 0.00 0.00 0.00; Ru 1.40 0.00 -1.89; Ru -1.40 0.00 -1.89; Ru 0.00 2.10 -1.18; Ru 0.00 -2.10 -1.18; Ru 2.72 2.15 -1.22; Ru 2.72 -2.15 -1.22; Ru -2.72 2.15 -1.22; Ru -2.72 -2.15 -1.22; Ru 0.00 0.00 -4.20"}, "saddle of the hop in the easiest direction": {"energy_over_the_lowest_site_eV": 0.68, "place": "0.7 Å from a hollow of the trough", "nearest_neighbours_A": "1 Ru at 2.24, 1 Ru at 2.30, 1 Ru at 2.68", "height_over_the_clean_slab's_outermost_atom_A": 1.37, "most_displaced_atom_of_the_slab": "Ru, by 0.10 Å", "adatom's_Bader_charge_e": -0.15, "adatom's_Hirshfeld_moment_muB": 0.0, "change_in_the_work_function_eV": 0.12, "adatom's_rough_share_of_the_motion_along_the_path": 0.94, "atoms_around_the_adatom_A": "P 0.00 0.00 0.00; Ru 0.46 -0.56 -2.12; Ru -0.91 1.62 -1.34; Ru 1.73 1.58 -1.29; Ru -0.91 -2.63 -1.32; Ru -2.28 -0.54 -2.01; Ru 1.81 -2.68 -1.36; Ru 3.14 -0.55 -2.03; Ru 0.44 1.59 -3.57; Ru -3.62 1.58 -1.36"}, "saddle of the hop in another direction": {"energy_over_the_lowest_site_eV": 1.246, "place": "a short bridge, on a row", "nearest_neighbours_A": "2 Ru at 2.21", "height_over_the_clean_slab's_outermost_atom_A": 1.85, "most_displaced_atom_of_the_slab": "Ru, by 0.11 Å", "adatom's_Bader_charge_e": -0.04, "adatom's_Hirshfeld_moment_muB": 0.0, "change_in_the_work_function_eV": 0.16, "adatom's_rough_share_of_the_motion_along_the_path": 0.98, "atoms_around_the_adatom_A": "P 0.00 0.00 0.00; Ru -1.36 0.00 -1.74; Ru 1.36 0.00 -1.74; Ru 0.00 2.13 -2.50; Ru 0.00 -2.13 -2.50; Ru 0.00 0.00 -4.03"}, "other site 1": {"energy_over_the_lowest_site_eV": 0.578, "place": "0.8 Å from a hollow of the trough", "nearest_neighbours_A": "1 Ru at 2.28, 2 Ru at 2.34", "height_over_the_clean_slab's_outermost_atom_A": 1.43, "most_displaced_atom_of_the_slab": "Ru, by 0.08 Å", "adatom's_Bader_charge_e": -0.12, "adatom's_Hirshfeld_moment_muB": 0.0, "change_in_the_work_function_eV": 0.13, "atoms_around_the_adatom_A": "P 0.00 0.00 0.00; Ru 0.00 0.84 -2.12; Ru -1.33 -1.35 -1.37; Ru 1.33 -1.35 -1.37; Ru -2.71 0.82 -2.09; Ru 2.71 0.83 -2.09; Ru 1.37 2.96 -1.43; Ru -1.37 2.96 -1.43; Ru 0.00 -1.31 -3.63; Ru 0.00 -3.42 -2.10"}}, "clean_surface": {"work_function_eV": {"PBEsol": 4.86, "r²SCAN+rVV10": 4.87, "RPBE": 4.57}, "top_layer's_d_band_centre_from_the_Fermi_level_eV": {"PBEsol": {"Ru": -1.56}}, "largest_Hirshfeld_moment_of_an_atom_muB": {"PBEsol": 0.0, "r²SCAN+rVV10": 0.99, "RPBE": 0.15}}, "free_atom": {"moment_muB": {"PBEsol": 3.0, "r²SCAN+rVV10": 3.0, "RPBE": 3.0}}, "notes_on_the_results": {"doubts": ["For the saddle of the hop in another direction, the program warned in r²SCAN+rVV10 that it couldn't confirm the electronic state as the lowest.", "For the clean slab, the program warned in RPBE that it couldn't confirm the electronic state as the lowest.", "The clean slab is magnetic in r²SCAN+rVV10 (up to 0.99 μB on an atom) and RPBE (up to 0.15 μB on an atom), but not in PBEsol. That magnetism may be an error of the functional, which its values then carry."]}, "run_times": ["r²SCAN+rVV10 relaxation of a bulk metal in the DFT code (2 atoms): 12 s on 8 vCPUs (AMD EPYC).", "r²SCAN+rVV10 relaxation of a clean slab (64 atoms): 2,455 s on 16 vCPUs (AMD EPYC).", "PBEsol relaxation of a bulk metal in the DFT code (2 atoms): 8 s on 8 vCPUs (AMD EPYC).", "PBEsol relaxation of a clean slab, 2 runs (64 atoms): 76 to 280 s each on 16 vCPUs (AMD EPYC).", "search for sites and paths on the learned potential PET-MAD-S v1.6.0 (65 atoms): 73 s on 8 vCPUs (Intel Xeon).", "PBEsol single points that steer the search in the DFT code, 2 runs (65 atoms): 12 to 14 s each on one H100.", "search for sites and paths on the learned potential PET-OMAD-S v1.0.0, corrected to the DFT points so far, 2 runs (65 atoms): 81 to 145 s each on 8 vCPUs (AMD EPYC, Intel Xeon).", "PBEsol points that settle a minimum, and its search for lower states, in the DFT code, 2 runs (65 atoms): 29 to 31 s each on one H100.", "PBEsol points that settle a saddle, and its search for lower states, in the DFT code, 2 runs (65 atoms): 33 to 70 s each on one H100.", "PBEsol single point of a clean slab, with the search for lower states, in the DFT code (64 atoms): 304 s on 16 vCPUs (AMD EPYC).", "PBEsol states of a free atom in the DFT code (1 atoms): 12 s on 8 vCPUs (AMD EPYC).", "PBEsol single points for the adatom's vibrations in the DFT code, 3 runs (65 atoms): 20 to 31 s each on one H100.", "r²SCAN+rVV10 single point of a clean slab, with the search for lower states, in the DFT code (64 atoms): 448 s on 16 vCPUs (AMD EPYC).", "r²SCAN+rVV10 states of a free atom in the DFT code (1 atoms): 36 s on 8 vCPUs (AMD EPYC).", "r²SCAN+rVV10 points that settle a minimum, and its search for lower states, in the DFT code (65 atoms): 38 s on one H100.", "r²SCAN+rVV10 points that settle a saddle, and its search for lower states, in the DFT code, 2 runs (65 atoms): 58 to 84 s each on one H100.", "RPBE relaxation of a bulk metal in the DFT code (2 atoms): 8 s on 8 vCPUs (AMD EPYC).", "RPBE relaxation of a clean slab, 2 runs (64 atoms): 275 to 700 s each on 16 vCPUs (AMD EPYC).", "RPBE single point of a clean slab, with the search for lower states, in the DFT code (64 atoms): 971 s on 16 vCPUs (AMD EPYC).", "RPBE states of a free atom in the DFT code (1 atoms): 13 s on 8 vCPUs (AMD EPYC).", "RPBE points that settle a minimum, and its search for lower states, in the DFT code (65 atoms): 47 s on one H100.", "RPBE points that settle a saddle, and its search for lower states, in the DFT code, 2 runs (65 atoms): 44 to 55 s each on one H100."]}